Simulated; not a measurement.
{"step": "cyclo[CH(SiCl3)CHCHCHCH]* → cyclo[CH(SiCl2)CHCHCHCH]* + Cl*", "face": "IrSi(011)", "about": "Part of a network of reactions for the thermal atomic layer deposition of IrSi on itself. The slab was cut from the crystal at rev-vdW-DF2's lattice (a = 5.556, b = 3.295, c = 6.265 Å), and is 7.4 Å thick, with its lowest 50% of atoms held and Si outermost. In rev-vdW-DF2 it had the lowest surface energy, by only 1 to 3%, of 38 endings of 9 low-index faces that aren't polar, each in its smallest cell, at chemical potentials midway between those of the film's equilibria with its two neighbouring solids. In rev-vdW-DF2's tests of this slab with Cl, CO and an adatom, a finer k-mesh than the energies' moved an energy of adsorption by up to 0.03 eV (1.6%), and more held layers by 0.07 eV (4.1%), where the percentages are of those energies' mean size.", "method": "Plane-wave PAW DFT in our DFT code. rev-vdW-DF2 made the structures and vibrations, from starts that learned potentials proposed, and r²SCAN+rVV10, optB88-vdW and RPBE are single points on those structures. optB88-vdW is close kin to rev-vdW-DF2, so their agreement shows little, and RPBE has no dispersion, so it binds large fragments too weakly. A star marks what is adsorbed. Each fragment is alone in its cell on a clean face, where a film that grows is crowded and rough. Energies are electronic, with no zero-point energy unless they say so. The slab is Ir48Si48, with its lowest 48 atoms held, in a cell of 1.57 nm² by 25 Å, with a dipole correction. Its k-mesh is 2×2 shifted for structures and 2×2 shifted for energies, which are extrapolated from a Gaussian smearing of 0.2 eV. Each energy had a search for lower electronic states. rev-vdW-DF2's also tested for a magnet, and the other methods have spin only where it found one. Wavenumbers are with the slab held still, so by the reduced mass the stretch of a bond to one of its atoms is too low, by up to about half where that atom is much the lighter. Reactants and products are each at their lowest found, and apart, from runs that aren't among those timed here. For a metal complex that any cycle doses, a whole silane, H2, O2, O3 and N2O, that is only among the forms in which it lands from the gas. Free molecules and solids were relaxed in rev-vdW-DF2 too, in cells and meshes of their own, and each method has one cutoff for them and the slab. Atoms count as bonded within 1.22 times the sum of their covalent radii plus 0.1 Å, and hollows of different stacking aren't told apart.", "search": "The learned potential PET-MAD began 18 scans and 40 guesses with the bonds half made, and refined the lowest, which it also tried at 24 other places. Another learned potential climbed from 32 copies of the lowest tops. DFT tried 4 of the lowest paths, and a lower one may exist. Moves between sites and conformers are taken to be faster than the step. One calculator jumped between all these structures, which is the likely cause of any warning on its trajectory's energy.", "known_errors": ["Against 15 barriers of small molecules on Ru, Rh, Ir and NiAl, derived from measurements (three are those of functionals that match molecular beams, one of them RPBE), the mean absolute error was 0.41 eV (46% of the mean size) in rev-vdW-DF2, 0.50 (55%) in r²SCAN+rVV10, 0.35 (39%) in optB88-vdW and 0.16 (18%) in RPBE. On average rev-vdW-DF2 put the 7 from the gas 0.56 eV (77%) too low, the 5 splittings on the surface 0.29 eV (31%) too low and the 3 recombinations 0.28 eV (22%) too high. In rev-vdW-DF2, 29 differences between them of over 0.2 eV (0.87 on average) were 58% off, and 86% had the right sign. So rev-vdW-DF2 missed our pass mark (0.2 eV and 25%, with differences under 50% off and 85% right in sign). RPBE met it. Trends between faces are barely tested. No measured case had a halogen, a precursor or a large ligand, or was on Mo or a silicide.", "A random 162 steps were searched again on PET-MAD alone, about three times as hard and from another seed. In rev-vdW-DF2 its top was over 0.1 eV lower (about 14% of a typical barrier) in 24, and that much higher in 11. Only 10 of the lower ones were converged saddles that lead to the products, and those were at most 0.5 eV lower.", "As a test of the program alone, VASP made r²SCAN+rVV10 single points on the same structures for 1099 steps of smaller fragments without spin. Its barriers differed from our DFT code's by a mean 0.004 eV (0.6% of their mean size), and by at most 0.03."], "outcome": "The top is a saddle that was converged on DFT's forces, with a negative curvature along its mode. DFT relaxations from its two sides gave the structures before and after it. Those could stop at 0.05 eV/Å, so either may be a shelf and no true minimum.", "top_above_the_reactants_eV": {"rev-vdW-DF2": 1.49, "r²SCAN+rVV10": 1.67, "optB88-vdW": 1.49, "RPBE": 1.94, "range": "0.45 eV, 27% of their mean size (0.18 eV without RPBE)"}, "top_above_the_free_molecule_eV": {"rev-vdW-DF2": -0.34, "r²SCAN+rVV10": -0.55, "optB88-vdW": -0.24, "RPBE": 1.43, "range": "1.98 eV, 309% of their mean size (0.31 eV without RPBE)", "signs": "differ, but only by RPBE's"}, "reaction_energy_eV": {"rev-vdW-DF2": -1.7, "r²SCAN+rVV10": -1.88, "optB88-vdW": -1.6, "RPBE": -0.96, "range": "0.92 eV, 60% of their mean size (0.28 eV without RPBE)", "signs": "agree"}, "rates": {"about": "By transition-state theory, at kT/h over the highest in free energy of the top and the two sides, with no tunnelling, diffusion or count of equivalent paths. Where two fragments meet, a constant is per site, and is to be multiplied by both coverages. The adsorbate's atoms vibrate harmonically on a rigid slab, with imaginary modes and those under 50 cm⁻¹ raised to that, which understates the entropy of what is loosely bound.", "°C": [200, 300, 400], "forward": {"rev-vdW-DF2_zero_point_change_to_the_top_eV": -0.05, "rev-vdW-DF2_prefactor_over_the_top_at_300_°C_per_s": "5.9e+12", "log10_rate_constant_per_s": {"rev-vdW-DF2": [-2.7, 0.1, 2.0], "r²SCAN+rVV10": [-4.5, -1.5, 0.7], "optB88-vdW": [-2.6, 0.1, 2.0], "RPBE": [-7.4, -3.8, -1.3], "range": [4.8, 3.9, 3.3], "range_without_RPBE": [1.9, 1.6, 1.3]}}, "backward": {"rev-vdW-DF2_zero_point_change_to_the_top_eV": -0.03, "rev-vdW-DF2_prefactor_over_the_top_at_300_°C_per_s": "1.4e+13", "log10_rate_constant_per_s": {"rev-vdW-DF2": [-20.6, -14.6, -10.5], "r²SCAN+rVV10": [-24.3, -17.7, -13.1], "optB88-vdW": [-19.5, -13.8, -9.7], "RPBE": [-17.4, -12.0, -8.3], "range": [6.9, 5.7, 4.8], "range_without_RPBE": [4.8, 3.9, 3.4]}}, "from_the_gas": {"about": "Of an ideal gas that is trapped at every collision, and then either leaves or takes this step, on 15 sites a nm².", "collisions_per_site_and_s_at_10_Pa": [5700.0, 5200.0, 4800.0], "log10_chance_per_collision": {"rev-vdW-DF2": [-3.2, -3.8, -4.1], "r²SCAN+rVV10": [-1.0, -1.9, -2.5], "optB88-vdW": [-4.3, -4.7, -4.9], "RPBE": [-22.1, -19.4, -17.4], "range": [21.1, 17.5, 14.9], "range_without_RPBE": [3.3, 2.8, 2.4]}}}, "in_rev-vdW-DF2": {"apart": {"cyclo[CH(SiCl3)CHCHCHCH]*": "C to 1 Si (×2); C to 1 Ir (×2)", "Cl*": "Cl to 1 Si", "cyclo[CH(SiCl2)CHCHCHCH]*": "Si to 1 Ir; C to 1 Si (×2); C to 1 Ir (×2)"}, "along_the_path": {"before": {"eV_against_the_top_on_the_structures_mesh": -1.0, "parting_Si2–Cl3_Å": 2.06, "bonded": "C to 1 Si; C to 1 Ir (×3)"}, "top": {"eV_against_the_top_on_the_structures_mesh": 0.0, "parting_Si2–Cl3_Å": 2.86, "bonded": "Cl to 1 Si; C to 1 Si; C to 1 Ir (×3)"}, "after": {"eV_against_the_top_on_the_structures_mesh": -0.06, "parting_Si2–Cl3_Å": 3.47, "bonded": "Cl to 1 Si; C to 1 Si; C to 1 Ir (×3)"}}, "at_the_top": {"bonds_to_the_slab_Å": {"Cl3–Si(s)": [2.19], "C7–Si(s)": [1.98], "C9–Ir(s)": [2.35], "C11–Ir(s)": [2.34], "C13–Ir(s)": [2.19]}, "own_bonds_Å": {"Cl1–Si2": 2.07, "Si2–Cl4": 2.08, "Si2–C5": 1.9, "C5–C7": 1.55, "C7–C9": 1.51, "C9–C11": 1.4, "C5–C13": 1.55, "C11–C13": 1.47}, "bader_charge_e": -1.15, "bader_charges_e": {"Cl1": -0.72, "Si2": 2.16, "Cl3": -0.68, "Cl4": -0.72, "C5": -0.64, "C7": -0.53, "C9": -0.08, "C11": -0.08, "C13": -0.08}, "work_function_eV": {"clean": 4.95, "with_it": 4.86}, "d_band_centre_of_the_bonded_atoms_when_clean_eV": -2.11, "moment_of_the_cell_μB": 0.58, "largest_move_of_a_slab_atom_Å": 0.24, "wavenumbers_cm-1": "89i 16 33 60 86 93 107 171 175 198 232 244 271 288 389 435 531 550 604 699 748 752 808 863 874 918 944 1001 1011 1071 1077 1103 1134 1200 1264 1308 1419 2703 2957 2982 3076 3090", "structure_Å": "Cl1 0.00 0.00 3.95; Si2 -0.49 -1.97 3.56; Cl3 1.60 -3.48 2.30; Cl4 -1.66 -2.75 5.09; C5 -1.41 -2.07 1.91; H6 -0.72 -1.48 1.25; C7 -2.84 -1.47 1.94; H8 -3.05 -0.81 2.80; C9 -3.71 -2.70 1.88; H10 -4.73 -2.71 2.27; C11 -2.97 -3.86 1.61; H12 -3.35 -4.88 1.72; C13 -1.53 -3.56 1.49; H14 -0.90 -4.23 2.07; Si(s) 1.32 -3.66 0.14; Si(s) -3.36 -0.67 0.22; Ir(s) -3.69 -3.04 -0.46; Ir(s) -1.04 -4.00 -0.59"}}, "notes": ["cyclo[CH(SiCl3)CHCHCHCH]* is taken as it lands from the gas, with no full bond from its Si to the slab. A form with one may be much lower, and may be the one in which it lands on another face."], "run_times": ["a search for a fragment's poses with the learned potential PET-MAD (110 atoms): 984 s on 16 vCPUs (AMD EPYC).", "a search for a step's saddles with the learned potential PET-MAD (110 atoms): 1,671 s on 16 vCPUs (AMD EPYC).", "rev-vdW-DF2 search for a saddle and its ends in our DFT code, with the learned potential PET-MAD choosing the steps, 3 runs (110 atoms): 477 to 1,307 s each on 16 vCPUs (AMD EPYC).", "rev-vdW-DF2 relaxation of a slab in our DFT code (96 atoms): 55 s on 16 vCPUs (AMD EPYC).", "rev-vdW-DF2 single point on a slab in our DFT code, with a search for lower electronic states, 4 runs (96 to 110 atoms): 29 to 528 s each on 16 vCPUs (AMD EPYC).", "r²SCAN+rVV10 single point on a slab in our DFT code, with a search for lower electronic states, 3 runs (96 to 110 atoms): 116 to 776 s each on 16 vCPUs (AMD EPYC, Intel Xeon).", "optB88-vdW single point on a slab in our DFT code, with a search for lower electronic states, 3 runs (96 to 110 atoms): 31 to 368 s each on 16 vCPUs (AMD EPYC).", "RPBE single point on a slab in our DFT code, with a search for lower electronic states, 3 runs (96 to 110 atoms): 21 to 212 s each on 16 vCPUs (AMD EPYC).", "searches for saddles and their ends with a learned potential, and not DFT (110 atoms): 23 s on one shared H100.", "rev-vdW-DF2 force constants of an adsorbate by finite differences in our DFT code, 6 runs (110 atoms): 474 to 2,426 s each on 16 vCPUs (AMD EPYC, Intel Xeon)."]}